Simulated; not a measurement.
{"formula": "CoHPO3·H2O", "space_group": "Pca2_1", "property": "a calculation that gave no result", "of": {"calculation": "magnetocrystalline anisotropy", "settings": {"functional": "r2SCAN", "self-consistent": false}}, "method": {"name": "magnetocrystalline anisotropy, for the crystal as relaxed in r²SCAN+U+rVV10 (U = 2.3 eV on Co)", "program": "dft"}, "notes": ["The remaining notes are on the crystal's structure and ground state.", "In our tests on oxides, the gap in r²SCAN with a U missed measured ones by 0.5 eV on average, and was about as often too wide as too narrow.", "r²SCAN+U+rVV10 can choose the wrong magnetic order, or give one to a crystal that really has none."], "caution": "The crystal's structure or ground state is in some doubt; see the notes after the results.", "structure": {"cell": {"a": 8.97, "b": 7.781, "c": 10.087}, "sites": [["Co", "4a", 0.0944, 0.1257, 0], ["Co", "4a", 0.0925, 0.1315, 0.3557], ["H", "4a", 0.0139, 0.7323, 0.1783], ["H", "4a", 0.044, 0.5827, 0.5163], ["H", "4a", 0.0641, 0.4011, 0.2109], ["H", "4a", 0.1307, 0.4686, 0.0059], ["H", "4a", 0.1368, 0.4576, 0.3493], ["H", "4a", 0.2207, 0.742, 0.7594], ["P", "4a", 0.0918, 0.1359, 0.6772], ["P", "4a", 0.2471, 0.7664, 0.8953], ["O", "4a", 0.0068, 0.9625, 0.6757], ["O", "4a", 0.0573, 0.387, 0.0457], ["O", "4a", 0.0596, 0.3857, 0.308], ["O", "4a", 0.1105, 0.8747, 0.4048], ["O", "4a", 0.1126, 0.8646, 0.9511], ["O", "4a", 0.1858, 0.1568, 0.8031], ["O", "4a", 0.1861, 0.1644, 0.5524], ["O", "4a", 0.23, 0.5909, 0.4589]], "relaxed_in": "r²SCAN+U+rVV10 (U = 2.3 eV on Co)", "starting_structure": "a measured one from the Crystallography Open Database"}, "ground_state": {"method": "r²SCAN+U+rVV10", "program": "dft", "energy_above_hull_meV_per_atom": 11, "magnetic_order": "antiferromagnetic"}, "notes_on_the_results": {"notes": ["The anisotropy is not settled, since the spins' response to spin–orbit coupling comes out unstable. An unstable response may be the method's fault, or the calculated collinear order may be no minimum.", "The remaining notes are on the crystal's structure and ground state.", "The lowest calculated mixture of competing phases rests on the fitted energy of Co, with which that metal's compounds are usually off by 0.1 eV for each of its atoms, and seldom by over 0.3. Alloys and other metal-rich compounds of Co are left out in r²SCAN+U+rVV10, and one of them might lower the mixture."]}, "run_times": {"this_calculation": ["r²SCAN single point with force-theorem magnetic anisotropy, stopped by an error, 3 runs (72 atoms, 3×3×3 k-mesh, spin-polarised): 8.1 to 12 min each on 16 vCPUs, summing to 31 min."]}}